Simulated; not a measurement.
{"property": "how strain changes a hop's barrier", "host": "zinc-blende BN", "formula": "BN", "defect": "an interstitial Al", "symbol": "Al_i", "method": "Plane-wave PAW DFT, in a supercell of 256 sites with one k-point away from Γ, Gaussian smearing of 0.01 eV and no symmetry, at 0 K and without vibrations, dispersion or spin–orbit coupling. The starts are the lowest form and the highest saddle of the lowest path for long-range travel that a search with elastic bands had found in r²SCAN, without strain and with an older build. r²SCAN relaxed the atoms to 0.005 eV/Å without strain, and to 0.01 at each strain of the series. The saddle, to twice those forces, came from a minimum-mode search that tested its curvature and order once but not its ends, and was mostly followed by relaxations across that mode and our own Newton steps along it. HSE06 and PBEsol each moved the atoms again, without strain. Each method has its own lattice and elastic constants, and its cutoff's middle is 570 eV in r²SCAN, 510 eV in HSE06 and 510 eV in PBEsol. Each relaxed cell was searched for lower electronic states. A strained one starts from the unstrained structure and magnetic order, so another form may come lower under strain. Dipoles come from the stress less the perfect supercell's, averaged over the defect's own symmetry. Charged formation energies have Kumagai and Oba's correction, with r²SCAN's static permittivity and its slope in the strain. Their dipoles take the band edge's own slope, in place of the program's estimated offset. A barrier is a plain difference of energies.", "known_error": "This kind missed its check against measurements. The main methods missed five measured migration volumes, all small, by 93% of their mean size on average. Only one was in a host with a gap, germanium, where r²SCAN has the right sign but over twice the size. No saddle's anisotropy was checked. A migration volume can depend on the supercell's size, mostly in oxides and Ge. In r²SCAN a larger supercell changed 13 of 77 migration volumes by over 10% and 0.5 Å³, with a median of 19% among those. Ten of them were among the 32 in oxides, and two among the five in Ge.", "definitions": "Strain and stress are positive in tension. The conventional cell's a lies along x and its b in the plane of x and y, and tensors are listed as xx, yy, zz, yz, xz and xy. The elastic dipole is minus the formation energy's slope in the strain, with the atoms' chemical potentials fixed. The relaxation volume is that energy's slope in the pressure, where 1 Å³ is 6.24 meV/GPa. It's the crystal's change of volume at a fixed number of sites. An atom's listed neighbours are only its nearest, and may leave out bonds that are over about a tenth longer. A charged defect's values depend on where its electrons go, and have the Fermi level tied to the valence band's top unless they name the conduction band. Where a strain splits either edge, dipoles and slopes take its mean. The barrier is the saddle's energy over the lowest form's, which needn't lie beside it, and leaves out the defect's formation. The migration dipole is the saddle's less the mean over the lowest form's orientations, and a positive migration volume means that pressure raises the barrier. Under biaxial strain the crystal is a film on the named plane with a free face, and under uniaxial stress a bar along the named direction with free sides, both by linear elasticity. Slopes are for the printed orientation under each equivalent plane or direction. The series takes at each sign the one that lowers the energy most, as if the defect could turn, and does so for the form and the saddle separately, so it gives the easiest copy of this hop, which needn't be enough for long-range travel. The barrier's slopes hold only while a strain splits the lowest form's orientations by less than kT.", "notes": ["In its lowest form the added Al has taken a site of B, and the atom between the sites is the B that it ousted.", "This charge needn't be the stable one at a given Fermi level."], "host_crystal": {"space_group": "F-43m", "a_b_c_Å": {"r²SCAN": [3.61, 3.61, 3.61], "HSE06": [3.596, 3.596, 3.596], "PBEsol": [3.606, 3.606, 3.606]}, "volume_per_atom_Å3": {"r²SCAN": 5.88, "HSE06": 5.81, "PBEsol": 5.86}, "bulk_modulus_GPa": {"r²SCAN": 390, "HSE06": 404, "PBEsol": 386}, "elastic_constants_in_r²SCAN_GPa": {"C11": 823, "C12": 174, "C44": 467}, "band_gap_eV": {"r²SCAN": 5.0, "HSE06": 5.8, "PBEsol": 4.29}, "gap_under_pressure_meV_per_GPa": {"r²SCAN": 3.3, "HSE06": 3.3, "PBEsol": 2.7}}, "lowest_form": {"charge": 3, "net_spin_μB": 0, "structure_in_r²SCAN": {"point_group_within_0.04_Å": "3m", "in_words": "One Al has 4 N at 1.74 to 1.80 Å, and lies on a site of B, which in the perfect crystal has 4 neighbours at a mean 1.56 Å. One B lies between the sites, with 4 N at 1.46 to 1.52 Å.", "nearest_atoms_Å": ["Al -0.94 -0.94 0.94", "B 0.94 0.94 -0.94", "N 0.10 0.10 -0.10", "N 1.79 0.01 -1.79", "N 0.01 1.79 -1.79", "N 1.79 1.79 -0.01", "N -1.92 -1.92 -0.11", "N 0.11 -1.92 1.92", "N -1.92 0.11 1.92"]}, "Bader_charges_and_volumes_in_r²SCAN": "Al +2.52 e and 3.0 Å³; B +2.35 e and 1.1 Å³; the perfect host's B +2.26 e and 1.5 Å³; the perfect host's N -2.26 e and 10.3 Å³", "elastic_dipole_eV": {"r²SCAN": [39.9, 39.9, 39.9, 1.8, 1.8, -1.8], "HSE06": [40.1, 40.1, 40.1, 1.7, 1.7, -1.7], "PBEsol": [39.3, 39.3, 39.3, 1.6, 1.6, -1.6]}, "relaxation_volume_Å3": {"r²SCAN": 16.4, "HSE06": 15.9, "PBEsol": 16.3}, "relaxation_volume_with_the_Fermi_level_at_the_conduction_band_Å3": {"r²SCAN": 18.0, "HSE06": 17.5, "PBEsol": 17.6}}, "saddle": {"charge": 3, "net_spin_μB": 0, "structure_in_r²SCAN": {"point_group_within_0.04_Å": "3", "in_words": "One Al lies between the sites, with 3 N at 1.70 Å and 3 B at 1.97 Å. The host's other largest moves are B by 0.55 Å, B by 0.55 Å and B by 0.55 Å.", "nearest_atoms_Å": ["Al 0.00 0.00 0.00", "N -0.40 0.66 -1.51", "N -0.66 -1.51 0.40", "N 1.51 0.40 0.66", "B -1.79 -0.75 -0.30", "B 0.30 1.79 -0.75", "B 0.75 -0.30 1.79"]}, "Bader_charges_and_volumes_in_r²SCAN": "Al +2.53 e and 2.8 Å³", "elastic_dipole_eV": {"r²SCAN": [43.4, 43.4, 43.4, -12.1, 12.1, 12.1], "HSE06": [43.8, 43.8, 43.8, -12.3, 12.3, 12.3], "PBEsol": [42.7, 42.7, 42.7, -11.5, 11.5, 11.5]}, "relaxation_volume_Å3": {"r²SCAN": 17.8, "HSE06": 17.4, "PBEsol": 17.7}, "relaxation_volume_with_the_Fermi_level_at_the_conduction_band_Å3": {"r²SCAN": 19.4, "HSE06": 19.0, "PBEsol": 19.0}}, "hop": {"largest_moves_between_its_ends": "Al by (0.9, -0.9, -0.9) Å", "barrier_eV": {"r²SCAN": 2.63, "HSE06": 2.76, "PBEsol": 2.51}, "migration_dipole_eV": {"r²SCAN": [3.5, 3.5, 3.5, -12.1, 12.1, 12.1], "HSE06": [3.7, 3.7, 3.7, -12.3, 12.3, 12.3], "PBEsol": [3.4, 3.4, 3.4, -11.5, 11.5, 11.5]}, "migration_volume_Å3": {"r²SCAN": 1.4, "HSE06": 1.5, "PBEsol": 1.4}, "slopes_of_the_barrier": {"meV_per_%_of_biaxial_strain": {"(0 0 1), (0 1 0), (1 0 0)": {"r²SCAN": -56, "HSE06": -58, "PBEsol": -52}}, "meV_per_%_of_strain_under_uniaxial_stress": {"[1 1 0], [0 1 -1], [1 0 1]": {"r²SCAN": -148, "HSE06": -151, "PBEsol": -140}, "[1 -1 0], [1 0 -1], [0 1 1]": {"r²SCAN": 92, "HSE06": 92, "PBEsol": 87}}}, "classical_rates_with_an_assumed_prefactor_of_1e13_per_s": {"at_400_°C": {"log10_of_hops_per_s": {"r²SCAN": -6.7, "HSE06": -7.7, "PBEsol": -5.8}, "factor_at_1_GPa_of_pressure": {"r²SCAN": 0.86, "HSE06": 0.85, "PBEsol": 0.86}, "range_of_the_methods_in_decades": 1.9}}}, "agreement_of_the_methods": "Each of the defect's volumes and slopes has 3 methods. Of the 8 that aren't close to zero, they agree on every sign, and their range is a median 4% of the largest size.", "series_in_r²SCAN": {"hydrostatic_pressure": {"volume_change_%": [-1.5, 0.0, 1.5], "pressure_GPa": [6.04, 0.0, -5.69], "lowest_form": {"mean_distance_from_Al_to_its_4_nearest_N_Å": [1.744, 1.752, 1.76]}, "saddle": {"mean_distance_from_Al_to_its_3_nearest_N_Å": [1.689, 1.697, 1.704]}, "barrier_eV": [2.685, 2.632, 2.579]}, "biaxial_strain_on_(0 0 1)_unless_another_is_named": {"strain_%": [-2.0, -1.0, 0.0, 1.0, 2.0], "stress_GPa": [-19.91, -9.59, 0.0, 8.9, 17.17], "volume_change_per_unit_strain": 1.58, "lowest_form": {"mean_distance_from_Al_to_its_4_nearest_N_Å": [1.736, 1.744, 1.752, 1.76, 1.769]}, "saddle": {"mean_distance_from_Al_to_its_3_nearest_N_Å": [1.681, 1.689, 1.697, 1.705, 1.714]}, "barrier_eV": [2.727, 2.684, 2.632, 2.573, 2.508]}, "uniaxial_stress_along_[1 1 0]_unless_another_is_named": {"strain_%": [-1.0, 0.0, 1.0], "stress_GPa": [-9.6, 0.0, 8.99], "volume_change_per_unit_strain": 0.79, "lowest_form": {"direction": ["[1 1 0]", null, "[1 -1 0]"], "mean_distance_from_Al_to_its_4_nearest_N_Å": [1.748, 1.752, 1.756]}, "saddle": {"direction": ["[1 -1 0]", null, "[1 1 0]"], "mean_distance_from_Al_to_its_3_nearest_N_Å": [1.695, 1.697, 1.703]}, "barrier_eV": [2.554, 2.632, 2.497]}}, "run_times": ["r²SCAN relaxation and search for lower states of the perfect supercell, in the DFT code (256 atoms): 100 s on 8 vCPUs (AMD EPYC).", "r²SCAN relaxation and search for lower states, in the DFT code (257 atoms): 173 s on 8 vCPUs (AMD EPYC 9755).", "r²SCAN relaxations and searches for lower states under strain of the perfect supercell, in the DFT code, 4 runs (256 atoms): 153 to 277 s each on 8 vCPUs (AMD EPYC).", "r²SCAN relaxations and searches for lower states under strain, in the DFT code (257 atoms): 1,234 s on 8 vCPUs (AMD EPYC 9755).", "r²SCAN saddle search and search for lower states, in the DFT code (257 atoms): 862 s on 8 vCPUs (AMD EPYC 9755).", "r²SCAN saddle searches and searches for lower states under strain, in the DFT code (257 atoms): 2,647 s on 8 vCPUs (Intel Xeon).", "HSE06 relaxation and search for lower states of the perfect supercell, in the DFT code (256 atoms): 29 s on one H200.", "HSE06 relaxation and search for lower states, in the DFT code (257 atoms): 29 s on one H100.", "HSE06 saddle search and search for lower states, in the DFT code (257 atoms): 33 s on one H100.", "PBEsol relaxation and search for lower states of the perfect supercell, in the DFT code (256 atoms): 63 s on 8 vCPUs (AMD EPYC).", "PBEsol relaxation and search for lower states, in the DFT code (257 atoms): 107 s on 8 vCPUs (AMD EPYC 9755).", "PBEsol saddle search and search for lower states, in the DFT code (257 atoms): 302 s on 8 vCPUs (Intel Xeon)."]}